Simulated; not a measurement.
{"formula": "LiMg2ScS4", "space_group": "P2/m", "property": "band gap", "method": {"name": "HSE06, without phonons or spin–orbit coupling, but for the values that name the coupling", "program": "dft", "known_error": "In our tests on 150 semiconductors to which it gave 1 to 4 eV, HSE06 missed the measured gap by 0.3 eV on average, and was up to about 1 eV too narrow in ionic ones."}, "values": {"band_gap_eV": 2.4, "gap_type": "direct", "valence_top_at": "Γ", "conduction_bottom_at": "Γ", "least_direct_gap_eV": 2.4, "band_gap_with_spin_orbit_eV": 2.38}, "structure": {"cell": {"a": 6.33, "b": 3.702, "c": 6.343, "beta": 108.4}, "sites": [["Li", "1a", 0, 0, 0], ["Mg", "1e", 0.5, 0.5, 0], ["Mg", "1g", 0.5, 0, 0.5], ["Sc", "1f", 0, 0.5, 0.5], ["S", "2m", 0.2463, 0, 0.7483], ["S", "2n", 0.2556, 0.5, 0.2574]], "relaxed_in": "r²SCAN", "starting_structure": "a calculated one from the Alexandria database"}, "ground_state": {"method": "r²SCAN", "program": "dft", "energy_above_hull_meV_per_atom": 35, "band_gap_eV": 1.71, "magnetic_order": "none"}, "notes_on_the_results": {"notes": ["The gap with spin–orbit coupling is HSE06's, less the 0.02 eV that the coupling takes from the gap in r²SCAN on this structure."]}, "run_times": {"this_property": ["HSE06 single point with band energies (8 atoms, 72 k-points, bands at 5 k-points): 27 s on 16 vCPUs (Intel Xeon).", "r²SCAN+SOC single point with band energies (8 atoms, 60 k-points, with a search for the band edges over many further k-points): 7 s on 16 vCPUs (Intel Xeon).", "Together these used 9.1 vCPU-minutes.", "Of these, the runs added for a study of the band edges with spin–orbit coupling (methods run: r²SCAN+SOC) used 1.9 vCPU-minutes.", "A calculation may also rest on runs that weren't added for it."]}}